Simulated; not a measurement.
{"formula": "Na2BiMoF8", "space_group": "P2/m", "property": "refractive index and optical absorption", "method": {"name": "r²SCAN+U by independent particles, moved to HSE06's gap, without excitons, local fields, phonons or spin–orbit coupling", "program": "dft", "known_error": "We have no test on magnets, and in our tests on 54 other crystals with direct gaps over 1.2 eV, it missed the refractive index measured below the gap by 3% on average."}, "notes": ["In a magnet one shift for all transitions is crude, and those within an ion's own shell, which colour many such crystals, are missing. With Bi, spin–orbit coupling could lower the edge by anything from almost nothing to about 1.2 eV, and no value from this spectrum is corrected for that. If p, d or f levels of Bi form a band edge, spin–orbit coupling mixes them, which can brighten a weak or forbidden transition, though not one that parity forbids, and can shrink the spread between polarisations.", "Spin–orbit coupling, which is left out, may change the gap and this spectrum.", "The onsets share the error of HSE06's gap. In our one test on a magnet of a 4d or 5d metal HSE06's gap was about 2 eV wider than the measured one, and in 44 magnetic insulators of 3d metals it missed by 0.7 eV on average.", "The remaining notes are on the crystal's structure and ground state.", "The gap in r²SCAN+U may be too narrow, but a U on Mo or W can also open a gap in a crystal that is really a metal.", "r²SCAN+U can choose the wrong magnetic order, or give one to a crystal that really has none."], "structure": {"cell": {"a": 4.062, "b": 7.336, "c": 5.44, "beta": 93}, "sites": [["Na", "2i", 0, 0.2647, 0], ["Bi", "1g", 0.5, 0, 0.5], ["Mo", "1h", 0.5, 0.5, 0.5], ["F", "2m", 0.0162, 0, 0.2581], ["F", "2n", 0.0857, 0.5, 0.2684], ["F", "4o", 0.4365, 0.2694, 0.7292]], "relaxed_in": "r²SCAN+U (U = 2.7 eV on Mo)", "starting_structure": "a calculated one from the Alexandria database"}, "values": {"refractive_index_at_long_wavelengths": 1.66, "electronic_permittivity": 2.76, "refractive_index_at_589_nm": 1.69, "refractive_index_at_589_nm_by_polarisation": {"at 24° from c": 1.65, "along b": 1.7, "at 27° from a": 1.71}, "birefringence_at_long_wavelengths": 0.057, "birefringence_at_589_nm": 0.061, "abbe_number": null, "onset_of_direct_absorption_at_1_per_μm_eV": 4.63, "onset_above_band_gap_eV": 2.04, "onset_of_direct_absorption_at_10_per_μm_eV": 5.03, "direct_absorption_at_589_nm_per_μm": 0, "efficiency_of_an_ideal_solar_cell_0.5_μm_thick_by_direct_absorption_percent": 0.6}, "ground_state": {"method": "r²SCAN+U", "program": "dft", "energy_above_hull_meV_per_atom": 49, "magnetic_order": "antiferromagnetic"}, "notes_on_the_results": {"notes": ["Every transition is moved down by 0.11 eV, which makes the least direct gap 2.65 eV, as in HSE06. The band gap in HSE06 is 2.58 eV, and without phonons nothing is absorbed between the two.", "The transition across r²SCAN+U's least direct gap is forbidden or nearly so: its Kane energy 2|p|²/m is under 0.01 eV. No transition at that point up to 3.0 eV higher has a mean Kane energy of 1 eV.", "Direct absorption that is under 1 per μm, but can still matter in a thick piece, begins at the least direct gap of 2.65 eV.", "Some polarisation reaches 1 per μm at 4.49 eV, and at 4.90 eV all of them do, a spread of 0.40 eV. The first polarisation lies at 43° from c and the last at 4° from c, 38° apart.", "Up to 10 eV, the mean ε₂, smoothed by 0.1 eV, has peaks of 3.0 at 7.2 eV and 3.1 at 8.5 eV.", "The mean index rises by 0.0214 from 656 to 486 nm, for an Abbe number of 32.1, which doesn't count, since the crystal absorbs at or near those wavelengths.", "Sunlight (AM1.5G) offers 5.2 mA/cm² above the band gap of 2.58 eV, of which a film 500 nm thick on a mirror, with no reflection at its front, absorbs 0.3 by direct transitions. With only the radiative loss of a perfect absorber with that gap, a film's efficiency would be 0.6%."]}, "run_times": {"this_property": ["HSE06 single point with band energies (24 atoms, 24 k-points, bands at 2 k-points, spin-polarised): 22 s on 16 vCPUs (AMD EPYC).", "PBEsol+U single point (24 atoms, 9 k-points, spin-polarised): 13 s on 4 vCPUs (Intel Xeon).", "HSE06 single point (24 atoms, 24 k-points, spin-polarised): 50 s on 16 vCPUs (Intel Xeon).", "r²SCAN+U single point with independent-particle optics (24 atoms, 120 k-points, 60-point k-mesh for the optics, 184 bands, k·p interpolation between the k-points, spin-polarised): 81 s on 16 vCPUs (Intel Xeon).", "r²SCAN+U single point with independent-particle optics (24 atoms, 120 k-points, 1 k-point for the optics, 48 empty bands, spin-polarised): 39 s on 16 vCPUs (Intel Xeon).", "Together these used 52 vCPU-minutes."]}}